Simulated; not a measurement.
{"formula": "LaScCo4B4", "space_group": "P4/mmm", "property": "plasma frequency and Fermi velocity", "method": {"name": "r²SCAN", "program": "The DFT code and BoltzTraP2 26.3.1", "known_error": "In our tests on 28 metals, its plasma frequencies missed the measured ones by 13% in the median and were mostly too high, most of all in the magnets Fe and FeSn, at 1.7 and 2.6 times the measured."}, "notes": ["BoltzTraP2 interpolated the bands from 420 irreducible k-points. The sums over the Fermi surface are at 300 K, without spin–orbit coupling. The plasma frequency is Drude's, unscreened. All electrons are taken to have one mean free path λ, which isn't calculated. Correlations that make electrons heavier are left out.", "The remaining notes are on the crystal's structure and ground state.", "r²SCAN puts the magnetic metals Cr, Fe and Co too low in energy beside many of their compounds, so one that has been made can seem unstable, most of all where that element is among its competing phases."], "values": {"plasma_frequency_eV": 2.9, "rms_fermi_velocity_1e5_m_per_s": 3.5, "resistivity_times_mean_free_path_1e-16_ohm_m2": 22.1, "lowest_plasma_frequency_eV": 2.79, "highest_plasma_frequency_eV": 3.11, "resistivity_times_mean_free_path_along_best_axis_1e-16_ohm_m2": 20.4, "resistivity_times_mean_free_path_along_worst_axis_1e-16_ohm_m2": 23.0}, "structure": {"cell": {"a": 3.518, "c": 9.378}, "sites": [["La", "1a", 0, 0, 0], ["Sc", "1d", 0.5, 0.5, 0.5], ["Co", "4i", 0, 0.5, 0.2799], ["B", "2g", 0, 0, 0.3916], ["B", "2h", 0.5, 0.5, 0.188]], "relaxed_in": "r²SCAN", "starting_structure": "a calculated one, made by putting other elements into a structure from the Materials Project or the Crystallography Open Database and relaxing it with the learned potential PET-OMat"}, "ground_state": {"method": "r²SCAN", "program": "dft", "energy_above_hull_meV_per_atom": 4, "magnetic_order": "none"}, "notes_on_the_results": {"notes": ["The plasma frequency is 2.79 eV in the ab plane and 3.11 along c, with a root mean square of 2.90. On their own k-mesh, these sums have 0.30 states per eV and atom at the Fermi level.", "The resistivity times λ is 23.0 × 10⁻¹⁶ Ω m² in the ab plane and 20.4 along c, with a harmonic mean of 22.1."]}, "run_times": {"this_property": ["r²SCAN single point with band energies (10 atoms, 384 k-points, bands at 72 k-points): 19 s on 4 vCPUs (AMD EPYC).", "r²SCAN single point with band energies, 4 runs (10 atoms, 384 k-points): from 10 s (bands at 168 k-points) to 12 s (bands at 320 k-points) on 16 vCPUs (AMD EPYC), summing to 44 s.", "BoltzTraP2, band interpolation and Boltzmann transport, 3 runs (10 atoms, 8 bands): from 3 s (72 irreducible k-points) to 4 s (420 irreducible k-points) on 4 vCPUs (Intel Xeon), summing to 10 s.", "Together these used 14 vCPU-minutes."]}}